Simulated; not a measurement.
{"formula": "CdSnGeO5", "space_group": "C2/c", "property": "spin–orbit splittings at the band edges", "method": {"name": "r²SCAN with spin–orbit coupling", "program": "dft", "known_error": "In our tests on 11 semiconductors with no atom heavier than tellurium, r²SCAN's split-off energies were typically 5% under the measured ones (in Carrier and Wei, arXiv:cond-mat/0403409), while its gaps are usually too narrow, and its spin splittings have had only one test against measurement (Sakano et al., arXiv:1205.3005)."}, "notes": ["The bands, and so the gap, were made self-consistent with spin–orbit coupling, with no atom moved.", "The crystal has an inversion, which with time reversal keeps every level twofold, so no band's spins are split.", "Coordinates of k are in the reciprocal axes of the conventional cell.", "The remaining notes are on the crystal's structure and ground state.", "The gap of an oxide of Zn, Cd, In or tetravalent Sn in r²SCAN is often half the real one."], "values": {"r²SCAN_gap_without_the_coupling_eV": 2.37, "r²SCAN_gap_with_the_coupling_eV": 2.37, "valence_top_at": "near k = (0.5, 0, −0.18)", "conduction_bottom_at": "Γ", "valence_spin_splitting_meV": 0, "valence_spin_splitting_coefficient_α_eV_Å": 0, "conduction_spin_splitting_meV": 0, "conduction_spin_splitting_coefficient_α_eV_Å": 0}, "structure": {"cell": {"a": 6.799, "b": 8.938, "c": 7.343, "beta": 114}, "sites": [["Cd", "4e", 0, 0.3319, 0.25], ["Sn", "4a", 0, 0, 0], ["Ge", "4e", 0, 0.6781, 0.25], ["O", "4e", 0, 0.0883, 0.25], ["O", "8f", 0.1142, 0.2096, 0.6226], ["O", "8f", 0.1783, 0.4483, 0.9204]], "relaxed_in": "r²SCAN", "starting_structure": "a calculated one from the Alexandria database"}, "ground_state": {"method": "r²SCAN", "program": "dft", "energy_above_hull_meV_per_atom": 4, "magnetic_order": "none"}, "notes_on_the_results": {"notes": ["Without the coupling, neither edge is a threefold level that lies clear of the other bands, so no split-off energy is given."]}, "run_times": {"this_property": ["r²SCAN+SOC single point with band energies (16 atoms, 48 k-points, with a search for the band edges over many further k-points): 8 s on 16 vCPUs (AMD EPYC)."]}}